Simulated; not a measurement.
{"formula": "MgAgBi", "space_group": "R3m", "property": "relaxed structure and formation energy", "method": {"name": "r²SCAN+rVV10", "program": "our DFT code", "known_error": "On layered crystals in our tests, it missed measured formation enthalpies by 0.08 eV per atom and volumes by 1.9% on average. Its competing phases and elements may have used any of our builds. Put on one zero, their energies agreed within 0.13 meV per atom in nine of ten, but about one magnetic run in fifty ended in another state."}, "notes": ["The values with spin–orbit coupling rest on a further run, with no atom moved. All the others leave it out. In our tests on six compounds, our DFT code and VASP differed by 0.01 eV per atom on average in the coupling's effect on the formation energy.", "The hull is built from a list of measured and predicted phases of these elements, in the same method. Most of those were relaxed by a learned potential and then loosely by DFT, which in a few left the potential's cell as it was.", "In our tests the cohesive energies of 22 transition metals missed by 0.4 eV per atom on average, and a compound carries its elements' errors in proportion.", "Without spin–orbit coupling, which lowers free atoms of Tl, Pb, Bi and Po, the cohesive energy is too high.", "The states at the Fermi level are averaged over about 0.1 eV.", "A label such as Mg1 counts that element's sites, in the structure's order.", "The formation energy is relative to hcp Mg, fcc Ag and rhombohedral Bi."], "structure": {"cell": {"a": 4.772, "c": 22.202}, "sites": [["Mg", "3a", 0, 0, 0], ["Mg", "3a", 0, 0, 0.4271], ["Ag", "3a", 0, 0, 0.1288], ["Ag", "3a", 0, 0, 0.6981], ["Bi", "3a", 0, 0, 0.2872], ["Bi", "3a", 0, 0, 0.8358]], "relaxed_in": "r²SCAN+rVV10", "before_relaxation": {"source": "a calculated one from the Alexandria database", "space_group": "R3m", "cell": {"a": 4.804, "c": 22.431}, "sites": [["Mg", "3a", 0, 0, 0], ["Mg", "3a", 0, 0, 0.4257], ["Ag", "3a", 0, 0, 0.1277], ["Ag", "3a", 0, 0, 0.7024], ["Bi", "3a", 0, 0, 0.2832], ["Bi", "3a", 0, 0, 0.8414]]}}, "values": {"formation_energy_eV_per_atom": -0.082, "energy_above_hull_meV_per_atom": 91, "cohesive_energy_eV_per_atom": 2.59, "band_gap_eV": 0.0, "states_at_fermi_level_per_eV_per_atom": 0.22, "unenhanced_sommerfeld_coefficient_mJ_per_K2_per_mol_of_atoms": 0.51, "density_g_per_cm3": 7.76, "volume_Å3_per_atom": 24.32, "magnetic_order": "none", "formation_energy_with_spin_orbit_eV_per_atom": -0.069, "band_gap_with_spin_orbit_eV": 0.0, "states_at_fermi_level_with_spin_orbit_per_eV_per_atom": 0.23, "dimensions_of_bonding": 2, "is_polar": true, "nearest_neighbours_Å": {"Mg–Ag": 2.84, "Ag–Bi": 2.9, "Mg–Bi": 2.94}, "neighbours": {"Mg1": "4 Ag (3 at 2.84 and 1 at 2.86 Å), 4 Bi (3 at 2.94 and 1 at 3.65 Å) and 3 Mg at 3.45 Å", "Mg2": "6 Ag (3 at 2.86 and 3 at 3.08 Å) and 4 Bi (1 at 3.11 and 3 at 3.22 Å)", "Ag1": "4 Mg at 2.86 Å, 4 Bi (3 at 2.90 and 1 at 3.52 Å) and 3 Ag at 3.50 Å", "Ag2": "6 Mg (3 at 2.84 and 3 at 3.08 Å) and 4 Bi (1 at 3.06 and 3 at 3.25 Å)", "Bi1": "4 Mg (3 at 2.94 and 1 at 3.11 Å) and 4 Ag (3 at 3.25 and 1 at 3.52 Å)", "Bi2": "4 Ag (3 at 2.90 and 1 at 3.06 Å) and 4 Mg (3 at 3.22 and 1 at 3.65 Å)"}, "shortest_distances_of_other_pairs_Å": {"Bi–Bi": 3.8}, "lowest_mixture_of_other_formulas": [{"formula": "Mg3Bi2", "space_group": "P-3m1", "share_of_atoms": 0.556, "formation_energy_eV_per_atom": -0.31, "structure_is_from": "the Materials Project"}, {"formula": "Ag", "share_of_atoms": 0.333}, {"formula": "Bi", "share_of_atoms": 0.111}], "energy_above_that_mixture_meV_per_atom": 91}, "notes_on_the_results": {"notes": ["DFT reaches this structure both by itself and after a learned potential has taken the relaxation's first steps. No distortion of lower symmetry was looked for, except any that an order of spins or orbitals brings, so the crystal may be unstable against one.", "The strongest bonds, judged by their lengths, form layers, and the shortest contact between those is Ag–Bi at 3.52 Å.", "Another structure of this formula, one built by analogy with a form of MgAgSb, in space group F-43m, lies 48 meV per atom below the crystal. That structure has a formation energy of −0.129 eV per atom and 24.5 Å³ per atom, and is listed with 3 atoms in its primitive cell. On its own mesh of k-points, that structure's gap is zero in r²SCAN+rVV10.", "No lower state came from starting with parallel spins.", "Its electrons could fill whole bands, but these overlap the next by at least 0.88 eV."]}, "run_times": {"relaxation_and_ground_state": ["The learned potential PET-MAD, first guess at the structure, which DFT may not use (6 atoms): 14 s on 4 vCPUs (AMD EPYC).", "Our DFT code, r²SCAN+rVV10 single point, 5 runs (6 atoms): from 8 s (256 k-points, light settings) to 16 s (256 k-points, spin-polarised, light settings) on 4 vCPUs (Intel Xeon), summing to 67 s.", "Our DFT code, r²SCAN+rVV10 relaxation, 2 runs (6 atoms, 7 steps): 13 s (256 k-points) and 17 s (784 k-points) on 16 vCPUs (Intel Xeon).", "Our DFT code, r²SCAN+rVV10 relaxation, 2 runs (6 atoms, 108 k-points): 11 s (3 steps) and 14 s (4 steps) on 4 vCPUs (Intel Xeon).", "Our DFT code, r²SCAN+rVV10 single point with band energies (6 atoms, 320 k-points, bands at 154 k-points): 24 s on 16 vCPUs (Intel Xeon).", "Our DFT code, r²SCAN+rVV10 single point with density of states (6 atoms, 196 k-points, 1,568-point k-mesh for the density of states): 15 s on 16 vCPUs (Intel Xeon).", "Our DFT code, r²SCAN+rVV10+SOC single point with density of states (6 atoms, 196 k-points, 1,568-point k-mesh for the density of states): 37 s on 16 vCPUs (Intel Xeon).", "Together these used 35 vCPU-minutes."]}}